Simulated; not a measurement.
{"formula": "Cd2ZnTe3", "space_group": "Cc", "property": "point defect", "of": {"defect": "In on Cd's site", "site": ["Cd", "4a", 0.0022, 0.2542, 0.4994]}, "method": {"name": "DD-RSH-CAM supercell at one k-point, with the atoms held where r²SCAN+rVV10 left them after a search in PBEsol, and corrected for its size", "program": "VASP 6.6.1, with our DFT code for the band gap and the permittivities, and pydefect 0.10.1 for the correction", "known_error": "Seventeen donors' levels were 0.19 eV from measured ones on average, but the six deeper than 0.1 eV were 0.4 off and the worst 1.7."}, "notes": ["Charges from +1 to −1 were calculated, in a supercell of 48 atoms whose images lie 11.9 Å apart. There, at one mean-value k-point, away from Γ, VASP relaxed 13 defect structures with PBEsol, and then, with r²SCAN+rVV10, the best at each charge that the defect held. A relaxation stops, often at its first step in the second functional, once it is predicted to gain under 4 meV more in the first or 8 meV in the second, and that gain is counted. One that runs out of steps may have up to 50 meV left. The size correction (after Kumagai and Oba) uses a static permittivity of 10.5 to 10.6 by axis. Of two sites it is on the one that is lowest at a charge of +1, by 0.01 eV in PBEsol. Its other charges were started only there, and on another site its levels may differ.", "VASP then ran DD-RSH-CAM on four of the defect's structures and on the perfect cell, with the atoms held. Those are the states that were stable in r²SCAN or might become so, and the hybrid hasn't tested any other charge. The valence-band top is the perfect cell's highest level, moved by r²SCAN's step from its k-point to the true top, and the gap of 2.2 eV is DD-RSH-CAM's by our DFT code. These values leave out spin–orbit coupling, which narrows the ground state's gap by 0.26 eV. DD-RSH-CAM's share of exact exchange falls from 100% at short range to 13% at long range, which is the inverse of the crystal's electronic permittivity, and is half way between at 0.4 Å.", "Only the nearest neighbours are listed, so longer bonds may be left out.", "The remaining notes are on the crystal's structure and ground state.", "The gap in r²SCAN+rVV10 is typically 20 to 30% too narrow, by our tests.", "With spin–orbit coupling a gap in r²SCAN+rVV10 is usually too narrow, so it needn't be nearer the real one than the gap without."], "caution": "Some of these results are doubtful; see the notes after them.", "structure": {"cell": {"a": 7.791, "b": 13.542, "c": 7.771, "beta": 109.16}, "sites": [["Cd", "4a", 0, 0.0845, 0], ["Cd", "4a", 0.0022, 0.2542, 0.4994], ["Zn", "4a", 0.0006, 0.4203, 0.9987], ["Te", "4a", 0.1166, 0.4253, 0.3602], ["Te", "4a", 0.1208, 0.2601, 0.8823], ["Te", "4a", 0.1423, 0.0843, 0.3832]], "relaxed_in": "r²SCAN+rVV10", "starting_structure": "a calculated one from the Alexandria database"}, "values": {"host_band_gap_eV": 2.18, "stable_charges": [1, -1], "further_charges_may_be_stable": true, "transition_levels": [{"charges": "+1/-1", "above_valence_band_eV": 2.1, "below_conduction_band_eV": 0.08}]}, "ground_state": {"method": "r²SCAN+rVV10", "program": "our DFT code", "energy_above_hull_meV_per_atom": 4, "magnetic_order": "none"}, "notes_on_the_results": {"notes": ["As the Fermi level rises through the gap, the defect's charge goes from +1 to −1. (+1/−1) lies 2.10 eV above the valence-band top and 0.08 eV below the conduction-band bottom. It takes more than one electron at once, but there the charge 0 lies 0.07 eV higher by a hydrogen-like estimate, so near that a negative U isn't shown.", "Counting from the valence-band top, the study from r²SCAN+rVV10's energies, in HSE06's gap of 1.8 eV, has (+1/0) at 1.74 eV. That puts (+1/0) 0.03 eV below HSE06's conduction-band bottom. That study's energy at a charge of 0 isn't plain r²SCAN's, whose self-interaction tends to spread a carrier. The trapped electron's energy is taken from its orbital, as calculated in the same structure without that carrier. Not all of that study's levels are settled.", "At a charge of +1, it has 4 Te at 2.80 Å, where Cd had 4 Te at 2.82 Å. At a charge of −1, it has 4 Te at 2.97 to 3.61 Å, 2 Zn at 3.14 to 3.28 Å and 1 Cd at 3.24 Å, where Cd had 4 Te at 2.82 Å (of which 1 Te is now 4.18 Å away), and lies 1.8 Å off the site.", "No starting structure put a second electron into the first one's distortion, so a state with two may lie lower than any here, which would deepen its level or add one.", "A charge of 0 came out stable in r²SCAN, and here its energy is only an estimate, so the level that skips it may be false.", "The level (+1/−1) lies so near the conduction-band bottom that the charge −1 may not be stable."]}, "run_times": {"this_property": ["Our DFT code, r²SCAN DFPT permittivity and Born charges with their ground state (12 atoms, 4×4×4 k-mesh, 6×6×6 k-mesh for the density and further k-points of its own for the field's response): 3.1 min on 16 vCPUs (AMD EPYC).", "Our DFT code, RPA@r²SCAN dielectric matrix at one q-point with its ground state (12 atoms, 1 k-point, 1,615 empty bands, 150 eV screening cutoff): 21 s on 16 vCPUs (AMD EPYC).", "Our DFT code, DD-RSH-CAM single point (12 atoms, 36 k-points): 4.3 min on 16 vCPUs (Intel Xeon).", "Our DFT code, r²SCAN single point, 2 runs (12 atoms): 16 s (3×3×3 k-mesh) and 49 s (108 k-points) on 4 vCPUs (AMD EPYC).", "Our DFT code, r²SCAN single point with band energies (12 atoms, 3×3×3 k-mesh, bands at 80 k-points): 20 s on 16 vCPUs (AMD EPYC).", "Our DFT code, r²SCAN single point with band energies, 2 runs (12 atoms): 19 s (3×3×3 k-mesh, bands at 5 k-points) and 30 s (60 k-points, bands at 4 k-points) on 4 vCPUs.", "Our DFT code, HSE06 single point (12 atoms, 36 k-points): 2.8 min on 16 vCPUs (AMD EPYC).", "Our DFT code, r²SCAN DFPT Γ-point phonons, permittivity and Born charges with their ground state (12 atoms, 4×4×4 k-mesh, 6×6×6 k-mesh for the density and further k-points of its own for the field's response): 3.5 min on 16 vCPUs (AMD EPYC).", "pydefect, finite-size charge corrections, 20 runs: 2 to 3 s each on 4 vCPUs (AMD EPYC), summing to 45 s.", "Its runs, timed or not, include those on the perfect crystal, and the semilocal search for the defect's structures."]}}